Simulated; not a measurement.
{"material": "amorphous Si₉₀Sr₁₀ oxide", "nominal_atomic_percent": {"O": 65.52, "Si": 31.03, "Sr": 3.45}, "how_its_cells_were_made": "The learned potential PET-MAD-S 1.6 cooled 6 melts of about 100 atoms (starting temperature 4200 to 4500 K) at 91 to 99 K/ps, with its pressure corrected to DFT's, to 45% of their starting temperature, and then to 300 K in a few ps. VASP, in r²SCAN+rVV10 without spin, then relaxed each glass's atoms and volume at 0 K. Springs kept the hot anions from pairing. So fast a quench leaves more disorder than a real glass has, and the composition may really crystallise or unmix.", "cell": "Number 5 of 6. One cell's values scatter about the glass's.", "atoms_in_the_cell": {"O": 65, "Si": 31, "Sr": 3}, "structure": {"method": "A learned potential's quench, last relaxed in r²SCAN+rVV10 by our DFT code.", "cubic_cell_side_angstrom": 11.397, "positions_angstrom": {"O": [[2.07, 10.87, 6.57], [6.81, 0.21, 1.77], [0.87, 0.21, 1.93], [8.86, 5.85, 8.71], [4.08, 0.93, 6.13], [7.93, 6.75, 5.79], [2.45, 3.15, 10.24], [1.08, 2.66, 1.03], [5.9, 0.04, 4.26], [4.26, 9.83, 5.52], [3.36, 3.9, 1.31], [8.5, 11.08, 3.77], [7.36, 4.46, 6.91], [6.97, 3.33, 10.36], [6.19, 2.25, 8.27], [2.71, 6.75, 1.52], [4.94, 10.42, 0.37], [10.26, 7.94, 7.81], [0.51, 6.38, 4.82], [5.98, 2.65, 5.7], [0.29, 11.1, 8.59], [6.79, 0.65, 10.51], [9.63, 10.39, 10.12], [1.73, 8.64, 5.42], [2.32, 10.71, 3.93], [9.49, 8.81, 4.78], [4.67, 7.95, 10.88], [3.11, 1.0, 8.63], [6.23, 11.2, 6.92], [11.3, 6.16, 9.62], [7.33, 7.98, 3.51], [8.33, 2.14, 6.72], [7.35, 2.05, 3.51], [9.56, 4.91, 5.23], [6.36, 6.95, 9.1], [8.94, 11.03, 6.94], [7.15, 4.55, 4.31], [7.49, 9.72, 8.68], [11.16, 0.88, 11.0], [2.41, 0.75, 11.21], [7.4, 9.72, 11.37], [5.03, 5.29, 10.59], [9.68, 1.33, 8.84], [0.97, 1.54, 4.25], [1.83, 2.15, 6.72], [10.16, 5.78, 0.74], [3.1, 7.02, 4.04], [11.16, 5.5, 7.24], [0.58, 7.63, 0.23], [2.6, 9.22, 0.77], [6.07, 4.01, 1.22], [4.84, 5.72, 2.62], [3.65, 6.59, 8.78], [7.53, 5.75, 11.08], [4.65, 8.34, 2.11], [7.28, 9.12, 6.05], [1.32, 5.1, 11.33], [10.75, 1.48, 6.31], [4.68, 1.98, 10.45], [8.63, 7.9, 10.25], [1.06, 8.17, 2.86], [4.96, 3.24, 3.39], [11.07, 10.67, 4.12], [0.49, 3.83, 5.39], [9.78, 9.37, 2.1]], "Si": [[6.19, 2.01, 9.87], [6.46, 10.99, 0.33], [0.61, 2.24, 5.65], [4.22, 8.99, 0.64], [2.06, 3.75, 0.36], [2.68, 9.98, 5.33], [3.16, 1.65, 10.1], [3.89, 6.99, 2.61], [10.33, 6.48, 8.33], [1.0, 1.09, 0.59], [10.63, 0.19, 9.63], [4.74, 4.2, 2.11], [1.55, 7.49, 4.25], [7.17, 0.44, 3.32], [0.93, 0.08, 3.52], [6.37, 3.13, 4.2], [1.67, 8.01, 1.33], [5.18, 11.2, 5.68], [6.93, 2.89, 6.98], [7.98, 5.18, 5.57], [9.46, 1.17, 7.25], [11.09, 5.21, 5.63], [8.33, 9.49, 10.05], [7.51, 10.23, 7.16], [9.68, 9.94, 3.55], [11.4, 6.13, 11.27], [2.77, 0.88, 7.07], [4.86, 6.74, 9.77], [7.82, 6.6, 9.7], [7.96, 8.14, 4.93], [6.39, 4.6, 11.16]], "Sr": [[8.56, 7.45, 1.53], [1.96, 5.09, 8.67], [11.14, 9.73, 6.73]]}}, "density": {"method": "The volume that VASP's r²SCAN+rVV10 gave after the learned potential's quench.", "known_error": "It was 4% from the measured density (root mean square) in 45 oxide glasses and dense films.", "g_per_cm3": 2.44}, "thermal_conductivity": {"method": "Calculated by the harmonic theory of Allen and Feldman, in r²SCAN+rVV10 without spin, by our plane-wave PAW DFT code. That relaxed the cell's atoms again at its volume, to 0.003 eV/Å, and found its force constants by perturbation theory, at 500 eV and Γ. They were interpolated to 4×4×4 wavevectors, with the long-ranged forces of the Born charges. A mode's diffusivity sums its couplings to the others by the heat flux, and we gave that sum's delta function a Gaussian's standard deviation of 1.5 meV, which is four spacings of the lower half of the modes. The modes have Bose–Einstein statistics, and the structure is frozen at every temperature. Anharmonicity, the long free paths of sound waves, any electrons' heat and a film's interfaces are left out.", "known_error": "It usually reads low, and it failed its check on films. For about 55 bulk oxide glasses at room temperature, it gave a median 0.8 of the measured value, and 0.65 to 1.1 for eight in ten. About a quarter of those were measured as diffusivities, which we multiplied by our own heat capacities. For 19 oxide and nitride films the median was 0.8 too, but that range was 0.5 to 1.6, and it predicted the changes between one laboratory's films no better than assuming none. In–Zn and In–Ga–Zn oxides read 0.45 to 0.75, and no oxide of Hf or Zr could be checked. Other temperatures are nearly unchecked, and the cold values can be much lower still, as Si₃N₄'s was at 100 K.", "at_300_k_w_per_m_k": 0.834, "along_x_y_and_z_at_300_k_w_per_m_k": [0.824, 0.828, 0.851], "by_temperature_w_per_m_k": {"100 K": 0.418, "150 K": 0.577, "200 K": 0.69, "250 K": 0.772, "300 K": 0.834, "400 K": 0.922, "500 K": 0.979, "600 K": 1.02}}, "dielectric_response": {"method": "Perturbation theory in r²SCAN+rVV10 by our DFT code, on a shifted 2×2×2 mesh, with the ions' part from the harmonic modes at Γ. One soft mode can dominate that part in a cell.", "known_error": "These weren't themselves checked against measurements. In 356 oxide cells both constants were a median 2% above those of a method in VASP, whose static constant erred by about 25% against measured oxides. That one was 1.6 to 1.8 times too high for five of nine films with much La or Zr, and only 0.4 to 0.6 of the four highest measured constants, those of Nb₂O₅, SrTa₂O₆, LaLuO₃ and a bismuth borate.", "electronic_dielectric_constant": 2.23, "static_dielectric_constant": 4.39, "mean_born_charges_e": {"O": -1.63, "Si": 3.19, "Sr": 2.34}}, "run_times": ["r²SCAN+rVV10 relaxation, perturbation theory with a field and Allen–Feldman sums in our DFT code (99 atoms): 395 s on 16 vCPUs (AMD EPYC)."]}